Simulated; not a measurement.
{"formula": "Y4Bi3Sb", "space_group": "P2/c", "property": "band gap", "method": {"name": "HSE06, without phonons or spin–orbit coupling, but for the values that name the coupling", "program": "dft", "known_error": "In our tests HSE06 closed several narrow gaps, of up to 0.3 eV, and an optical one of 0.75 eV. A zero can also be false where the real crystal has a lower symmetry."}, "values": {"band_gap_eV": 0.0, "band_gap_with_spin_orbit_eV": 0.0}, "structure": {"cell": {"a": 7.674, "b": 8.86, "c": 7.673, "beta": 109.48}, "sites": [["Y", "4g", 0.2513, 0.1272, 0.0022], ["Y", "4g", 0.2538, 0.3771, 0.4996], ["Bi", "2e", 0, 0.1251, 0.25], ["Bi", "2e", 0, 0.6248, 0.25], ["Bi", "2f", 0.5, 0.8748, 0.25], ["Sb", "2f", 0.5, 0.3752, 0.25]], "relaxed_in": "r²SCAN+rVV10", "starting_structure": "a calculated one from the Alexandria database"}, "ground_state": {"method": "r²SCAN+rVV10", "program": "dft", "energy_above_hull_meV_per_atom": 1, "band_gap_eV": 0.0, "band_gap_with_spin_orbit_eV": 0.0, "magnetic_order": "none"}, "notes_on_the_results": {"notes": ["When HSE06 is made self-consistent with spin–orbit coupling, there is still no gap.", "The remaining notes are on the crystal's structure and ground state.", "Spin–orbit coupling takes the ground state's density of states at the Fermi level from 0.11 to 0.14 per eV per atom."]}, "run_times": {"this_property": ["HSE06 single point with band energies (16 atoms, 36 k-points, bands at 1 k-point): 17 s on 32 vCPUs (AMD EPYC).", "r²SCAN+SOC single point with band energies (16 atoms, 60 k-points, with a search for the band edges over many further k-points): 36 s on 16 vCPUs (AMD EPYC).", "HSE06+SOC single point with band energies (16 atoms, 36 k-points, bands at 2 k-points): 8.7 min on 16 vCPUs (AMD EPYC).", "r²SCAN single point (16 atoms, 3×3×3 k-mesh): 12 s on 4 vCPUs (AMD EPYC).", "r²SCAN single point (16 atoms, 192 k-points): 17 s on 16 vCPUs (AMD EPYC).", "r²SCAN single point with band energies (16 atoms, 5×5×5 k-mesh, bands at 158 k-points): 24 s on 16 vCPUs (AMD EPYC).", "Together these used 2.8 vCPU-hours."]}}